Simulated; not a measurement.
{"formula": "HfZrS6", "space_group": "Pm", "property": "electronic permittivity and Born charges", "method": {"name": "HSE06 perturbation theory, with the ions held, on the structure from r²SCAN+rVV10", "program": "dft", "known_error": "In our tests of HSE06 on 19 crystals without moments, the electronic permittivity was typically 2% from the measured one, and at worst 35% too low."}, "notes": ["The indices and the reflectance, at normal incidence, hold well below the gap and above the vibrations, and the polarisability is by Clausius and Mossotti's relation. A single permittivity is a mean over directions, and the single index and the reflectance follow from the mean electronic permittivity. The principal indices are listed lowest first, and the birefringence is their spread.", "Tensors have x along a and y in the plane of a and b, and a Born tensor is that of the atom at its site's listed position, with a row for each direction of the field. An element's sites are numbered in the structure's order.", "The structure's stability wasn't tested in HSE06.", "The values leave out spin–orbit coupling.", "The remaining notes are on the crystal's structure and ground state.", "The gap in r²SCAN+rVV10 is typically 20 to 30% too narrow, by our tests."], "caution": "Some of these results are doubtful; see the notes after them.", "structure": {"cell": {"a": 5.125, "b": 3.616, "c": 9.001, "beta": 97.41}, "sites": [["Hf", "1a", 0, 0, 0], ["Zr", "1b", 0.4303, 0.5, 0.6905], ["S", "1a", 0.1865, 0, 0.516], ["S", "1a", 0.478, 0, 0.9007], ["S", "1a", 0.5898, 0, 0.5132], ["S", "1b", 0.2441, 0.5, 0.1722], ["S", "1b", 0.839, 0.5, 0.175], ["S", "1b", 0.9532, 0.5, 0.7931]], "relaxed_in": "r²SCAN+rVV10", "starting_structure": "a calculated one from the Materials Project"}, "values": {"electronic_permittivity": 6.48, "refractive_index": 2.55, "principal_refractive_indices": [2.257, 2.622, 2.735], "birefringence": 0.478, "reflectance_below_the_gap": 0.19, "electronic_polarisability_Å3_per_formula_unit": 25.5, "electronic_permittivity_tensor": [[6.87, 0, 0.02], [0, 7.48, 0], [0.02, 0, 5.09]], "born_charges_e": [{"site": "Hf", "mean": 3.64, "tensor": [[3.02, 0, 0.03], [0, 5.57, 0], [0.03, 0, 2.32]]}, {"site": "Zr", "mean": 3.51, "tensor": [[2.8, 0, 0.03], [0, 5.55, 0], [0.03, 0, 2.18]]}, {"site": "S1", "mean": -0.84, "tensor": [[-0.36, 0, -0.09], [0, -1.62, 0], [-0.59, 0, -0.53]]}, {"site": "S2", "mean": -1.93, "tensor": [[-2.3, 0, -0.02], [0, -2.34, 0], [-0.01, 0, -1.15]]}, {"site": "S3", "mean": -0.78, "tensor": [[-0.21, 0, 0.08], [0, -1.63, 0], [0.57, 0, -0.51]]}, {"site": "S4", "mean": -0.88, "tensor": [[-0.43, 0, -0.09], [0, -1.63, 0], [-0.54, 0, -0.59]]}, {"site": "S5", "mean": -0.83, "tensor": [[-0.27, 0, 0.08], [0, -1.65, 0], [0.52, 0, -0.58]]}, {"site": "S6", "mean": -1.88, "tensor": [[-2.25, 0, -0.01], [0, -2.25, 0], [-0.01, 0, -1.14]]}]}, "ground_state": {"method": "r²SCAN+rVV10", "program": "dft", "energy_above_hull_meV_per_atom": 0, "magnetic_order": "none"}, "notes_on_the_results": {"notes": ["Light that passes straight through the layers has indices of 2.622 and 2.735, which differ by 0.113.", "Where the gap without exact exchange is narrow or closed, as it is here, HSE06's electronic permittivity can be far off."]}, "run_times": {"this_property": ["HSE06 single point (8 atoms, 48 k-points): 28 s on 16 vCPUs (Intel Xeon).", "HSE06 DFPT permittivity and Born charges with their ground state (8 atoms, 48 k-points, further k-points of its own for the field's response): 3.9 min on 16 vCPUs (Intel Xeon).", "Together these used 70 vCPU-minutes."]}}